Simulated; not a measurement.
{"formula": "Co2NiGa3", "space_group": "P-3m1", "property": "orbital make-up of the electronic states", "method": {"name": "r²SCAN, with Löwdin's projections of the states", "program": "our DFT code", "known_error": "In our tests on 61 crystals, our DFT code and VASP agreed within 0.05 eV on a centre and 1 point on a share nine times in ten, but another choice of orbitals often changes a share by 10 to 60% of itself, and typically moves a centre by 0.1 eV, or by 0.3 for an early metal's d and 0.7 for a metal's p."}, "notes": ["Our DFT code projects the states on free atoms' orbitals, made orthogonal by Löwdin's method, and our own script averages over energy, so counts and shares are approximate.", "A shell's centre is the mean energy of the middle 80% of its filled states, over all its element's atoms, and its marks are the means around their 10% and 90% points. Its count includes its share of the bonds, so a formally empty shell has one too.", "Energies are from the Fermi level, and states are counted down to −12 eV, or −17 for Ga 4s and Ga 4p. A shell may have gaps between its marks, so its centre is a mean and needn't be a level. Weight in a distant band can pull a mark far out, and the centre too.", "Densities of states are of both spins, and are converged to about 5%, except beside narrow peaks and in dips. Those at the Fermi level are averaged over about 0.1 eV, so beside a steep edge they take in its tail.", "The rest of the states lies in shells that aren't named, such as most elements' outer s, or in no orbital, as between the atoms. Most metals' empty p shells aren't projected on, so their neighbours' counts and shares take in part of that weight.", "The remaining notes are on the crystal's structure and ground state.", "r²SCAN puts the magnetic metals Cr, Fe and Co too low in energy beside many of their compounds, so one that has been made can seem unstable, most of all where that element is among its competing phases.", "r²SCAN can give a metal moments that are too large, or that the real one lacks, and can choose the wrong order."], "caution": "The crystal's structure or ground state is in some doubt; see the notes after the results.", "values": {"filled_shells": {"Co 3d": {"electrons_per_atom": 8.0, "centre_eV": -2.22, "lower_mark_eV": -4.3, "upper_mark_eV": -1.0}, "Ni 3d": {"electrons_per_atom": 8.9, "centre_eV": -2.47, "lower_mark_eV": -4.2, "upper_mark_eV": -1.4}, "Ga 4s": {"electrons_per_atom": 1.1, "centre_eV": -8.0, "lower_mark_eV": -11.1, "upper_mark_eV": -4.4}, "Ga 4p": {"electrons_per_atom": 2.4, "centre_eV": -4.83, "lower_mark_eV": -9.5, "upper_mark_eV": -1.5}}, "states_at_the_fermi_level_per_eV_per_atom": 0.26, "mean_states_per_eV_per_atom_in_ranges_from_the_fermi_level": {"−1.5 to 0 eV": 0.74, "−0.3 to 0 eV": 0.27, "0 to 0.3 eV": 0.32, "0 to 1.5 eV": 0.43}, "shares_at_the_fermi_level_percent": {"Co 3d": 47, "Ga 4p": 24, "Ni 3d": 17, "Ga 4s": 4, "the rest": 8}, "states_at_the_fermi_level_per_eV_per_atom_of_its_element": {"Co 3d": 0.37, "Ni 3d": 0.27, "Ga 4s": 0.021, "Ga 4p": 0.13}}, "structure": {"cell": {"a": 4.065, "c": 9.974}, "sites": [["Co", "1a", 0, 0, 0], ["Co", "1b", 0, 0, 0.5], ["Co", "2d", "1/3", "2/3", 0.1684], ["Ni", "2d", "1/3", "2/3", 0.6658], ["Ga", "2c", 0, 0, 0.2469], ["Ga", "2d", "1/3", "2/3", 0.416], ["Ga", "2d", "1/3", "2/3", 0.9192]], "relaxed_in": "r²SCAN", "starting_structure": "a calculated one from the Alexandria database"}, "ground_state": {"method": "r²SCAN", "program": "our DFT code", "energy_above_hull_meV_per_atom": 23, "magnetic_order": "antiferromagnetic", "kind_of_order_is_decided_in_this_method": false}, "notes_on_the_results": {"notes": ["Within 1.5 eV of the Fermi level the density of states, per eV and atom and averaged over about 0.1 eV, is highest (1.82) at the lower end of that range. Within 1.5 eV of the Fermi level it is lowest (0.24) at the upper end of that range.", "The remaining notes are on the crystal's structure and ground state.", "The magnetic order is undecided, since the lowest states are too close to rank with confidence.", "In its magnetic order, a distortion strains the crystal by up to 0.9%, which is averaged out in the structure that is given."]}, "run_times": {"this_property": ["Our DFT code, r²SCAN single point with density of states (24 atoms, 180 k-points, 1,120-point k-mesh for the density of states, spin-polarised): 7.9 min on 16 vCPUs (AMD EPYC)."]}}